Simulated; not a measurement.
{"formula": "HfPd4Al3", "space_group": "R-3m", "property": "relaxed structure and formation energy", "method": {"name": "r²SCAN", "program": "dft", "known_error": "On alloys and other crystals with few anions or none in our tests, it missed measured formation enthalpies by 0.05 eV per atom and volumes by 1.5% on average. Its competing phases and elements may have used any of our builds. Put on one zero, their energies agreed within 0.13 meV per atom in nine of ten, but about one magnetic run in fifty ended in another state."}, "notes": ["The values with spin–orbit coupling rest on a further run, with no atom moved. All the others leave it out.", "The hull is built from a list of measured and predicted phases of these elements, in the same method. Most of those were relaxed by a learned potential and then loosely by DFT, which in a few left the potential's cell as it was.", "In our tests the cohesive energies of 22 transition metals missed by 0.4 eV per atom on average, and a compound carries its elements' errors in proportion.", "The states at the Fermi level are averaged over about 0.1 eV.", "A label such as Pd1 counts that element's sites, in the structure's order.", "The formation energy is relative to hcp Hf, fcc Pd (ferromagnetic in r²SCAN, unlike the real metal; the moments lower that metal by about 10 meV per Pd atom) and fcc Al.", "Our list of phases has no other structure of this formula, so none was compared."], "caution": "Some of these results are doubtful; see the notes after them.", "values": {"formation_energy_eV_per_atom": -0.824, "energy_above_hull_meV_per_atom": 57, "cohesive_energy_eV_per_atom": 5.02, "band_gap_eV": 0.0, "states_at_fermi_level_per_eV_per_atom": 0.45, "unenhanced_sommerfeld_coefficient_mJ_per_K2_per_mol_of_atoms": 1.06, "density_g_per_cm3": 9.3, "volume_Å3_per_atom": 15.29, "magnetic_order": "none", "formation_energy_with_spin_orbit_eV_per_atom": -0.823, "band_gap_with_spin_orbit_eV": 0.0, "states_at_fermi_level_with_spin_orbit_per_eV_per_atom": 0.44, "dimensions_of_bonding": 3, "is_polar": false, "nearest_neighbours_Å": {"Pd–Al": 2.58, "Hf–Pd": 2.76}, "neighbours": {"Hf": "8 Pd (6 at 2.76 and 2 at 2.78 Å) and 6 Al at 3.14 Å", "Pd1": "7 Al (1 at 2.64, 3 at 2.69 and 3 at 2.72 Å), 1 Hf at 2.78 Å and 6 Pd (3 at 3.06 and 3 at 3.08 Å)", "Pd2": "5 Al (1 at 2.58, 3 at 2.67 and 1 at 2.88 Å), 3 Hf at 2.76 Å and 3 Pd at 3.08 Å", "Al1": "8 Pd (2 at 2.58 and 6 at 2.69 Å) and 6 Al at 3.12 Å", "Al2": "8 Pd at 2.64 to 2.88 Å, 3 Al at 3.12 Å and 3 Hf at 3.14 Å"}, "lowest_mixture_of_other_formulas": [{"formula": "PdAl", "space_group": "P2_13", "share_of_atoms": 0.5, "formation_energy_eV_per_atom": -0.926, "structure_is_from": "the Materials Project"}, {"formula": "Pd2HfAl", "space_group": "Fm-3m", "share_of_atoms": 0.5, "formation_energy_eV_per_atom": -0.834, "structure_is_from": "the Materials Project"}], "energy_above_that_mixture_meV_per_atom": 57}, "structure": {"cell": {"a": 4.414, "c": 21.747}, "sites": [["Hf", "3a", 0, 0, 0], ["Pd", "6c", 0, 0, 0.1277], ["Pd", "6c", 0, 0, 0.3816], ["Al", "3b", 0, 0, 0.5], ["Al", "6c", 0, 0, 0.2492]], "relaxed_in": "r²SCAN", "before_relaxation": {"source": "a guess, made by putting other elements into a known structure and scaling its cell", "space_group": "R-3m", "cell": {"a": 4.162, "c": 25.383}, "sites": [["Hf", "3a", 0, 0, 0], ["Pd", "6c", 0, 0, 0.1352], ["Pd", "6c", 0, 0, 0.4024], ["Al", "3b", 0, 0, 0.5], ["Al", "6c", 0, 0, 0.2393]]}}, "notes_on_the_results": {"notes": ["DFT reaches this structure both by itself and after a learned potential has taken the relaxation's first steps. No distortion of lower symmetry was looked for, except any that an order of spins or orbitals brings, so the crystal may be unstable against one.", "The crystal's relaxation moved far from the starting structure.", "No lower state came from starting with parallel or opposed spins."]}, "run_times": {"relaxation_and_ground_state": ["The learned potential PET-MAD, first guess at the structure, which DFT may not use (8 atoms): 16 s on 4 vCPUs (AMD EPYC).", "r²SCAN single point, 8 runs: from 7 s (8 atoms, 81 k-points, spin-polarised) to 18 s (16 atoms, 128 k-points, spin-polarised, light settings) on 4 vCPUs (AMD EPYC), summing to 88 s.", "r²SCAN single point, 2 runs (16 atoms, 128 k-points, spin-polarised, light settings): 13 to 14 s each on 16 vCPUs (AMD EPYC).", "r²SCAN relaxation, 3 runs (8 atoms): from 9 s (108 k-points, 3 steps) to 21 s (338 k-points, 6 steps) on 4 vCPUs (AMD EPYC), summing to 46 s.", "r²SCAN single point with band energies (8 atoms, 392 k-points, bands at 180 k-points): 19 s on 4 vCPUs (AMD EPYC).", "r²SCAN single point with density of states (8 atoms, 196 k-points, 1,568-point k-mesh for the density of states): 14 s on 4 vCPUs (AMD EPYC).", "r²SCAN+SOC single point with density of states (8 atoms, 196 k-points, 1,568-point k-mesh for the density of states): 19 s on 16 vCPUs (AMD EPYC).", "Together these used 24 vCPU-minutes."]}}